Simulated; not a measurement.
{"formula": "ZnIn14Sn", "space_group": "P4/mmm", "property": "orbital make-up of the electronic states", "method": {"name": "r²SCAN, with Löwdin's projections of the states", "program": "our DFT code", "known_error": "In our tests on 61 crystals, our DFT code and VASP agreed within 0.05 eV on a centre and 1 point on a share nine times in ten, but another choice of orbitals often changes a share by 10 to 60% of itself, and typically moves a centre by 0.1 eV, or by 0.3 for an early metal's d and 0.7 for a metal's p."}, "notes": ["Our DFT code projects the states on free atoms' orbitals, made orthogonal by Löwdin's method, and our own script averages over energy, so counts and shares are approximate.", "A shell's centre is the mean energy of the middle 80% of its filled states, over all its element's atoms, and its marks are the means around their 10% and 90% points. Its count includes its share of the bonds, so a formally empty shell has one too.", "In our tests against measurement (in arXiv:1505.05245 and arXiv:2007.11150), r²SCAN put the d states of Zn and Cd 1.6 to 3.2 eV too high.", "Energies are from the Fermi level, and states are counted down to −17 eV. A shell may have gaps between its marks, so its centre is a mean and needn't be a level. Weight in a distant band can pull a mark far out, and the centre too.", "Densities of states are of both spins, and are converged to about 5%, except beside narrow peaks and in dips. Those at the Fermi level are averaged over about 0.1 eV, so beside a steep edge they take in its tail.", "The rest of the states lies in shells that aren't named, such as most elements' outer s, or in no orbital, as between the atoms. Most metals' empty p shells aren't projected on, so their neighbours' counts and shares take in part of that weight.", "These states are calculated without spin–orbit coupling, which would split In 5p and Sn 5p.", "The remaining notes are on the crystal's structure and ground state.", "r²SCAN puts grey tin, the reference for Sn, about 0.1 eV per atom too far below white tin, the metal (against the real difference in Mehl et al., arXiv:2010.07168). So a metal's formation energy can be about 0.1 eV too high for each Sn atom, as our fit to measured intermetallics also finds, with a wide scatter. That changes its energy above the hull only where elemental Sn is a competing phase."], "structure": {"cell": {"a": 6.788, "c": 8.926}, "sites": [["Zn", "1a", 0, 0, 0], ["In", "1b", 0, 0, 0.5], ["In", "1d", 0.5, 0.5, 0.5], ["In", "2e", 0, 0.5, 0.5], ["In", "2f", 0, 0.5, 0], ["In", "8r", 0.2434, 0.2434, 0.2427], ["Sn", "1c", 0.5, 0.5, 0]], "relaxed_in": "r²SCAN", "starting_structure": "a calculated one from the Alexandria database"}, "values": {"filled_shells": {"Zn 3d": {"electrons_per_atom": 10.0, "centre_eV": -7.38, "lower_mark_eV": -7.5, "upper_mark_eV": -7.2}, "In 5s": {"electrons_per_atom": 1.3, "centre_eV": -4.49, "lower_mark_eV": -8.4, "upper_mark_eV": -1.0}, "In 5p": {"electrons_per_atom": 1.7, "centre_eV": -3.66, "lower_mark_eV": -8.0, "upper_mark_eV": -0.6}, "Sn 5s": {"electrons_per_atom": 1.6, "centre_eV": -6.42, "lower_mark_eV": -9.6, "upper_mark_eV": -1.7}, "Sn 5p": {"electrons_per_atom": 2.3, "centre_eV": -3.18, "lower_mark_eV": -7.4, "upper_mark_eV": -0.6}}, "states_at_the_fermi_level_per_eV_per_atom": 0.43, "mean_states_per_eV_per_atom_in_ranges_from_the_fermi_level": {"−1.5 to 0 eV": 0.44, "−0.3 to 0 eV": null, "0 to 0.3 eV": 0.41, "0 to 1.5 eV": 0.45}, "shares_at_the_fermi_level_percent": {"In 5p": 60, "In 5s": 27, "Sn 5p": 6, "Sn 5s": 2, "the rest": 6}, "states_at_the_fermi_level_per_eV_per_atom_of_its_element": {"Zn 3d": 0.006, "In 5s": 0.13, "In 5p": 0.3, "Sn 5s": 0.1, "Sn 5p": 0.43}}, "ground_state": {"method": "r²SCAN", "program": "our DFT code", "energy_above_hull_meV_per_atom": 61, "magnetic_order": "none"}, "notes_on_the_results": {"notes": ["No value is given for the mean density of states from −0.3 to 0 eV, since the k-mesh may be too coarse for it."]}, "run_times": {"this_property": ["Our DFT code, r²SCAN single point with density of states (16 atoms, 144 k-points, 800-point k-mesh for the density of states): 29 s on 16 vCPUs (AMD EPYC)."]}}